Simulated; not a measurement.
{"title": "Diffusion of Sb through ordered TiTaN₂, by N vacancies", "series": ["Guests in ordered TiTaN₂, on the N site", "Sb in conducting nitrides, on a non-metal's site"], "method": "Plane-wave PAW DFT in our DFT code, in a neutral periodic cell of the ideal crystal, of fixed size, at 0 K, with no zero-point energy or spin–orbit coupling. The learned potential PET-OMat-S 1.0 proposed starting structures, and gives none of the values. r²SCAN relaxed them with quicker settings: a 2×2×2 k-mesh, a smearing of 0.2 eV, coarser grids, larger cores for a host's late metals, and plane waves that fade out around 390 eV. r²SCAN's energies are single points at those structures, on a 6×6×6 mesh (interpolated from a coarser one) with that cutoff at 510 eV and a search for lower electronic and magnetic states, and are extrapolated from a smearing of 0.1 eV to none. PBEsol, RPBE and optB86b-vdW gave single points on the coarse mesh, with spin only where r²SCAN has moments and with those structures stretched to each one's own lattice, and take r²SCAN's correction for the mesh. Tantalum has 13 valence electrons.", "search": "The potential found 27 forms and tried 156 paths between them. r²SCAN then made 23 relaxations, screened the saddles that could matter by single points, and made 30 climbing-image elastic bands, from bent starts. No saddle's vibrations were calculated. The search allows one vacancy, within 5.5 Å of the guest, and at most one host atom on a wrong site, so it leaves out clusters of vacancies. This is diffusion through the perfect lattice, while in a real film grain boundaries are often much faster.", "definitions": "The migration barrier is the highest saddle of the lowest path found on which the guest can travel without end, over the defect's lowest form. The pair has to travel as a whole, so the vacancy must also get round the guest, or leave it and come back. A binding energy is positive where the two attract. The activation energies are the highest saddle over the lone guest on its site, with and without the cost of making the vacancy, and hold at low temperature while few guests are paired. But where a vacancy costs less than the binding energy, most guests on these sites are paired in equilibrium, so the one with equilibrium vacancies counts from the pair, and equals the migration barrier. Clusters aren't allowed for. A guest that prefers another sort of site has to pay that difference too. A removed host atom joins its own pure element (hexagonal close-packed Ti; body-centred cubic Ta; N₂ gas), so energies for different sites aren't for one equilibrium. A relaxation volume is by how much the defect would swell the crystal at a fixed shape (which the bulk modulus also assumes), and directions are on the conventional cell's three axes.", "known_errors": "Against measurements, the main method's activation energies with equilibrium vacancies, taken at a pure element's chemical potential or midway between the two and not at these records' narrower limits, were 51% off on average (2.25 eV, and at worst 101% too high, for Mo in MoSi₂) for 10 cases in TiC, ZrC, NbC, NiAl, MoSi₂, TiSi₂, CoSi₂ and TiN, and 9 were too high. That misses our mark for the values. The other functionals erred alike. The cell's size and the search's limits explain a part. The rest, which wasn't tested, is probably that real samples are off stoichiometry, and diffuse by clusters of defects or along boundaries. So diffusion in a real film may be many decades faster. The barrier wasn't checked apart from the other terms. In tests, a final mesh 1.6 times as dense moved 9 barriers by 0.01 eV on average (0.4% of their size, and 0.03 eV at most), and 21 vacancies' formation energies by 0.03 eV on average (1.4% of their size, and 0.13 eV at most). Cells of twice the size moved 14 barriers by 0.09 eV on average (3.0% of their size, and 0.39 eV at most), and 12 vacancies' formation energies by 0.07 eV on average (2.3% of their size, and 0.29 eV at most). VASP in our DFT code's place moved 7 barriers by 0.01 eV on average (0.3% of their size, and 0.02 eV at most), and 4 vacancies' formation energies by 0.01 eV on average (0.3% of their size, and 0.02 eV at most). The search can miss a lower path or form. Of 53 routes that a test searched again, twice as hard and with other potentials, 4 ended with a saddle or a resting form over 0.1 eV lower, and 2 with one that much higher, by up to 23% of the barrier. Binding energies are less sure in proportion. The denser mesh moved 7 of them by 0.03 eV on average (9% of their size, and 0.06 eV at most), and the larger cells moved 10 by 0.04 eV (10%, and 0.14 eV at most).", "host": {"name": "ordered TiTaN₂", "structure": "rock salt with its two metals in the γ-LiFeO₂ order, as a model of the random alloy", "space_group": "I4_1/amd (141)", "r²SCAN lattice constants, Å": [4.319, 4.319, 8.647], "r²SCAN bulk modulus, GPa": 322, "supercell": "128 sites, at least 12.22 Å from their images", "formation energy, eV per atom": {"r²SCAN": -1.5, "PBEsol": -1.53, "RPBE": -1.12, "optB86b-vdW": -1.53}, "r²SCAN mean Bader charges, e": {"Ti": 1.74, "Ta": 2.06, "N": -1.9}}, "values": {"migration barrier, eV": {"r²SCAN": 2.81, "PBEsol": 2.78, "RPBE": 2.5, "optB86b-vdW": 2.8}, "vacancy's formation energy, eV": {"against pure N": {"r²SCAN": 1.84, "PBEsol": 2.62, "RPBE": 1.51, "optB86b-vdW": 2.46}}, "activation energy with equilibrium vacancies, eV": {"against pure N": {"r²SCAN": 4.21, "PBEsol": 4.23, "RPBE": 3.25, "optB86b-vdW": 4.28}}, "binding energy of the lowest pair, eV": {"r²SCAN": 0.44, "PBEsol": 1.18, "RPBE": 0.76, "optB86b-vdW": 0.98}, "activation energy at a fixed concentration of vacancies, eV": {"r²SCAN": 2.37, "PBEsol": 1.6, "RPBE": 1.74, "optB86b-vdW": 1.82}, "r²SCAN binding energy of a pair 5.29 Å apart, partly with the quicker settings, eV": -0.06, "the path's highest hop that moves the guest": {"in which": "the guest moves 2.08 Å", "its top over the lowest pair, eV": {"r²SCAN": 1.28, "PBEsol": 1.74, "RPBE": 1.46, "optB86b-vdW": 1.66}}, "directions": "That barrier is for travel in all three dimensions.", "agreement": "r²SCAN, PBEsol, RPBE and optB86b-vdW put the migration barrier from 2.50 to 2.81 eV, a spread of 11% of r²SCAN's value."}, "rates": {"about": "Each is log₁₀ of a rate in s⁻¹, as ν exp(−E/kT) with that functional's energy. ν is 16 THz, the frequency in a sine-shaped well of the limiting hop's r²SCAN height, length and mass. That leaves out the entropy and the number of equivalent hops, which can add two or more decades, and an error of 0.1 eV is 0.75 decades at 400 °C.", "one pair's passages over the highest saddle": {"100 °C": {"r²SCAN": -24.8, "PBEsol": -24.3, "RPBE": -20.5, "optB86b-vdW": -24.6}, "400 °C": {"r²SCAN": -7.9, "PBEsol": -7.6, "RPBE": -5.5, "optB86b-vdW": -7.7}, "800 °C": {"r²SCAN": -0.0, "PBEsol": 0.2, "RPBE": 1.5, "optB86b-vdW": 0.1}}}, "the lowest form, in r²SCAN": {"form": "The guest is on a site of N, 0.17 Å from its centre. Empty site: N (4.2 Å from the guest).", "guest's nearest atoms' distances, Å": {"Ti": [2.44, 2.49, 2.49], "Ta": [2.53, 2.56, 2.57], "N": [2.94, 2.97, 2.99, 3.0, 3.01, 3.08, 3.14, 3.15, 3.15]}, "guest's Bader charge, e": -0.93, "guest's Bader volume, Å³": 19.7, "guest's moment, μB": 0.0, "relaxation volume, Å³": 19.3, "atoms around the guest (x y z from it, Å)": "Ti -0.30 -0.04 2.43; Ti -0.19 2.48 -0.20; Ti -0.18 -2.48 -0.20; Ta 2.53 -0.01 -0.10; Ta -0.14 0.00 -2.55; Ta -2.56 -0.01 -0.20; N 2.04 0.00 2.12; N -0.13 2.16 2.04; N -0.14 -2.19 2.03; N 2.05 2.18 -0.11; N 2.05 -2.19 -0.11; N 2.06 0.00 -2.29; N -0.16 2.16 -2.27; N -0.16 -2.17 -2.27; N -2.38 0.00 2.06; N -2.35 2.15 -0.10; N -2.35 -2.16 -0.10; N -2.32 -0.01 -2.32"}, "the highest saddle, in r²SCAN": {"on a hop in which": "an atom of N moves 1.66 Å", "guest's nearest atoms' distances, Å": {"Ti": [2.43, 2.46, 2.62], "Ta": [2.49, 2.58, 2.63], "N": [2.56, 2.93, 3.05, 3.08, 3.09]}, "guest's Bader charge, e": -0.97, "guest's Bader volume, Å³": 20.3, "guest's moment, μB": 0.0, "relaxation volume, Å³": 25.2, "atoms around the guest (x y z from it, Å)": "Ti -0.50 -2.31 -0.59; Ti -0.18 0.62 2.38; Ta 2.40 0.62 -0.22; N 0.33 -2.24 1.18; Ta -2.53 0.45 -0.30; Ti -0.14 2.61 -0.17; Ta -0.10 0.53 -2.58; N 2.07 0.43 2.03; N -2.42 -1.84 -0.22; N -2.32 0.40 1.98; N -0.18 -1.81 -2.50; N 2.04 0.39 -2.38; N -0.09 2.63 1.96; Ta -2.02 -1.74 1.98; N -2.25 0.36 -2.43; Ta 2.02 -1.69 2.05; N 2.04 2.64 -0.23; N -2.31 2.58 -0.22; N -0.15 2.62 -2.29; Ti 2.03 -1.77 -2.22"}, "path": {"about": "Energies here are r²SCAN's with the quicker settings, over form A, which is the lowest with the final ones. These hops can be repeated without end, and each round advances the guest by 2.16 Å along [0 1 0] on average.", "forms": {"A": {"energy, eV": 0.0, "form": "The guest is on a site of N, 0.17 Å from its centre. Empty site: N (4.2 Å from the guest)."}, "B": {"energy, eV": 1.86, "form": "The guest is on a site of N, 0.31 Å from its centre. Empty or shared sites: N (4.0 Å from the guest), N (5.1 Å from the guest). An atom of N (4.4 Å from the guest) lies off the sites, 1.87 Å from an atom of Ti."}, "C": {"energy, eV": 0.51, "form": "The guest is on a site of N, 0.11 Å from its centre. Empty site: N (5.3 Å from the guest)."}, "D": {"energy, eV": 2.19, "form": "The guest is on a site of N, 0.18 Å from its centre. Empty or shared sites: Ta (2.0 Å from the guest), N (3.0 Å from the guest), N (5.2 Å from the guest). An atom of Ta (2.5 Å from the guest) lies off the sites, 2.02 Å from an atom of N. An atom of N (4.1 Å from the guest) lies off the sites, 1.89 Å from an atom of Ti."}, "E": {"energy, eV": 0.74, "form": "The guest is on a site of N, 0.3 Å from its centre. Empty site: N (2.8 Å from the guest)."}, "F": {"energy, eV": 2.24, "form": "The guest is on a site of N, 0.56 Å from its centre. Empty or shared sites: Ti (1.7 Å from the guest), N (2.5 Å from the guest), N (2.6 Å from the guest). An atom of Ti (2.4 Å from the guest) lies off the sites, 1.95 Å from an atom of N. An atom of N (2.6 Å from the guest) lies off the sites, 1.94 Å from an atom of Ta."}, "G": {"energy, eV": 0.44, "form": "The guest is on a site of N, 0.47 Å from its centre. Empty site: N (2.5 Å from the guest)."}}, "hops": [{"from": "A", "to": "B", "in which": "an atom of N moves 1.62 Å", "top, eV": 1.95}, {"from": "B", "to": "C", "in which": "an atom of N moves 1.6 Å", "top, eV": 2.13}, {"from": "C", "to": "D", "in which": "an atom of N moves 1.66 Å", "top, eV": 2.64}, {"from": "D", "to": "E", "in which": "an atom of N moves 1.45 Å", "top, eV": 2.22}, {"from": "E", "to": "F", "in which": "an atom of N moves 1.66 Å", "top, eV": 2.8}, {"from": "F", "to": "G", "in which": "an atom of N moves 1.75 Å", "top, eV": 2.67}, {"from": "G", "to": "G", "in which": "the guest moves 2.08 Å", "top, eV": 1.26}, {"from": "G", "to": "F", "in which": "an atom of N moves 1.75 Å", "top, eV": 2.67}, {"from": "F", "to": "E", "in which": "an atom of N moves 1.66 Å", "top, eV": 2.8}, {"from": "E", "to": "D", "in which": "an atom of N moves 1.45 Å", "top, eV": 2.22}, {"from": "D", "to": "C", "in which": "an atom of N moves 1.66 Å", "top, eV": 2.64}, {"from": "C", "to": "B", "in which": "an atom of N moves 1.6 Å", "top, eV": 2.13}, {"from": "B", "to": "A", "in which": "an atom of N moves 1.62 Å", "top, eV": 1.95}]}, "run_times": ["r²SCAN relaxation of the perfect supercell, in our DFT code (128 atoms): 82 s on 16 vCPUs (AMD EPYC).", "r²SCAN single points at the full cutoff, on the fine mesh with a search for lower electronic states, and on the coarse mesh, in our DFT code, 2 runs (127 to 128 atoms): 733 to 827 s each on 32 vCPUs (AMD EPYC).", "single points in PBEsol, RPBE, optB86b-vdW, in our DFT code, 2 runs (127 to 128 atoms): 118 to 195 s each on 8 vCPUs (AMD EPYC).", "relaxations of a reference crystal or molecule in each functional, in our DFT code, 10 runs (1 to 8 atoms): 5 to 110 s each on 8 vCPUs (AMD EPYC).", "a search for forms and paths with the learned potential PET-OMat-S 1.0, which only proposes structures (127 atoms): 1,512 s on 8 vCPUs (Intel Xeon).", "a stretch of the search for the lowest path, which is many r²SCAN relaxations and elastic bands, in our DFT code (127 atoms): 768 s on one H100.", "r²SCAN single points at the full cutoff, on the fine mesh with a search for lower electronic states, and on the coarse mesh, in our DFT code, 7 runs (127 to 128 atoms): 42 to 46 s each on one H100.", "single points in PBEsol, RPBE, optB86b-vdW, in our DFT code, 2 runs (127 to 128 atoms): 11 to 35 s each on one H100.", "a search for single sites' forms with the learned potential PET-OMat-S 1.0, which only proposes structures, 2 runs (127 to 128 atoms): 113 to 426 s each on 4 vCPUs (AMD EPYC).", "r²SCAN relaxations of one site, in our DFT code, 2 runs (127 to 128 atoms): 265 to 275 s each on 8 vCPUs (AMD EPYC, AMD EPYC 9755)."]}